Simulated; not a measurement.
{"what": "Decomposition of tmeda in the gas", "formula": "C6H16N2", "abbreviations": {"tmeda": "tetramethylethylenediamine, C6H16N2"}, "about": "The first step by which one uncharged molecule falls into two, in the gas, which competes with atomic layer deposition. Routes of several steps, chains of radicals, reactions between molecules and those on surfaces weren't searched, and any of them can be far faster. The molecule is a precursor, a co-reactant or a possible by-product of a cycle that deposits a conductor, and may never have been made. Formulas show which atoms are joined, and no multiple bonds.", "method": {"program": "The DFT code, in Gaussian basis sets, with all electrons and scalar relativity (X2C), but for the values that are marked as in plane waves.", "search": "The learned potential OrbMol-v2 searched each species' shapes, conformers and spins. It also ranked the breaking of every bond outside a ring, and the usual eliminations, in which an atom or group moves through a ring of up to six to another that then leaves. It sought the saddles of up to six with low products. DFT followed the loss of each ligand from a metal, and what the potential found likeliest of the rest. Retro-ene steps, those that break two bonds of a ring, and most within one alkyl group weren't searched.", "structures": "The lowest few forms of each low spin, and the saddles, were relaxed in PBE0-D3(BJ), which also gave the harmonic vibrations. That used x2c-TZVPPall on C and H, and the energies' basis on other atoms.", "energies": "Single points on those structures, each with a search for lower electronic states, in x2c-TZVPPall (quadruple zeta from K on) with added diffuse functions, and with no counterpoise correction. Open shells are unrestricted, and so is a singlet where that lowers it. Each species has the spin that is lowest in ωB97M-V, which is the main method, and a saddle has the molecule's. ωB97M(2) is a double hybrid, which can fail badly for a partly filled d shell.", "CCSD(T)": "On restricted Hartree–Fock orbitals, in x2c-TZVPPall, plus MP2's change on going to x2c-QZVPPall with added diffuse functions. Hf to Hg instead have cc-pwCVTZ-PP and cc-pwCVQZ-PP, with core potentials. The valence is correlated, with any shells just under it. It isn't extrapolated to a complete basis.", "plane_waves": "Four functionals that are used on metals' surfaces are shown for comparison, and enter no rate. They are PAW single points on the same structures and spins, with 10 Å or more between periodic images, and cutoffs centred on 510 or 570 eV. RPBE has no dispersion, and optB88-vdW is close kin to rev-vdW-DF2, so their agreement shows little.", "thermal_terms": "An ideal gas of rigid rotors with unscaled harmonic vibrations, in one conformer. The entropy of modes under about 100 cm⁻¹ is damped by Grimme's formula. All the methods share these terms, and the spin–orbit shift.", "charges_and_bond_orders": "Intrinsic charges come from the DFT code's own form of intrinsic atomic orbitals, and bond orders are Wiberg–Mayer indices in similar orbitals.", "rates": "A channel with a saddle has transition-state theory's rate, with no tunnelling. One without is a rough ceiling, as no path was calculated: the equilibrium constant, times the rate at which its products would rejoin at every collision of hard spheres 5 Å across. That ceiling and kT/h cap every channel. A barrier to rejoining, a change of spin or the need to line up can make the real rate lower by powers of ten. Each is then slowed to 100 Pa of N2 by Lindemann and Hinshelwood's formula, with strong collisions and harmonic states. They're forward rates alone, and an error of 10 kJ/mol changes one 8-fold at 300 °C. The shared entropies' error can be tenfold too, and isn't in the spread."}, "check_against_measurements": "On 36 measured main-group bond enthalpies (nearly all to H, halogens or alkyls, and none of them to Ga or In), ωB97M-V is off by a mean of 10 kJ/mol (3.1%), and passes the marks that were set beforehand. A check on 9 measured activation energies (of β-hydride elimination from alkyls of B, Al and Ga, and of the decay of SiH4, Si2H6 and GeH4) missed its marks, as only 5 gave a saddle in PBE0. With ωB97M-V added for such saddles, 9 of the same cases give one, and ωB97M-V is off by a mean of 10 kJ/mol (6.3%), and most on Si2H6, whose saddle lies under its products. Its changes between like molecules are 83% off, and too few are clear for a verdict. Those had too few cases like this molecule's fastest channel to check it. Against 5 measured rates of silanes' and aluminium alkyls' eliminations at high pressure, the rates were off by a mean factor of 18.1 in ωB97M-V, 19.8 in PBE0-D3(BJ) and 86.0 in r²SCAN-D4. As free-energy barriers, in ωB97M-V, 8 differences between them of over 0.2 eV (0.68 on average) were 29% off, and 100% had the right sign. So ωB97M-V missed our pass mark (tenfold, with differences under 50% off and 85% right in sign). No transition metal's rate was checked, nor the slowing at low pressure.", "searched": {"starts_of_the_molecule": 32, "channels_ranked_by_the_learned_potential": 6, "saddles_sought": 1, "saddles_that_it_found": 1}, "channels": [{"reaction": "tmeda → 2 CH3N(CH2)CH3", "how": "a covalent bond breaks", "products_less_the_molecule": {"enthalpy_at_298_K_kJ_per_mol": {"ωB97M-V": 293.9, "PBE0-D3(BJ)": 279.8, "r²SCAN-D4": 263.3, "ωB97M(2)": 301.7, "CCSD(T)": 301.0}, "agreement": "They agree on its sign, and span 38 kJ/mol, or 13% of ωB97M-V's.", "the_same_in_plane_waves": {"rev-vdW-DF2": 271.1, "r²SCAN+rVV10": 265.7, "optB88-vdW": 267.8, "RPBE": 223.6}, "PBE0-D3(BJ)_entropy_at_298_K_and_1_bar_J_per_mol_K": 212}, "ceiling_on_the_forward_rate_at_300_°C": {"log10_per_s_in_100_Pa_of_N2": {"ωB97M-V": -5.9, "PBE0-D3(BJ)": -4.6, "r²SCAN-D4": -3.1, "ωB97M(2)": -6.6, "CCSD(T)": -6.5}, "in_ωB97M-V": {"at_high_pressure": {"log10_per_s": -5.9, "Arrhenius_energy_kJ_per_mol": 298, "log10_of_the_prefactor_per_s": 21.3}, "log10_of_the_share_of_10_Pa_of_this_reactant_that_this_step_alone_would_split_at_equilibrium": -6.0}}}, {"reaction": "tmeda → CH3N(CH3)CH2CH2 + N(CH3)2", "how": "a covalent bond breaks", "products_less_the_molecule": {"enthalpy_at_298_K_kJ_per_mol": {"ωB97M-V": 322.9, "PBE0-D3(BJ)": 306.9, "r²SCAN-D4": 282.2, "ωB97M(2)": 331.0, "CCSD(T)": 325.1}, "agreement": "They agree on its sign, and span 49 kJ/mol, or 15% of ωB97M-V's.", "the_same_in_plane_waves": {"rev-vdW-DF2": 313.2, "r²SCAN+rVV10": 285.0, "optB88-vdW": 305.9, "RPBE": 253.9}, "PBE0-D3(BJ)_entropy_at_298_K_and_1_bar_J_per_mol_K": 220}, "ceiling_on_the_forward_rate_at_300_°C": {"log10_per_s_in_100_Pa_of_N2": {"ωB97M-V": -7.9, "PBE0-D3(BJ)": -6.4, "r²SCAN-D4": -4.2, "ωB97M(2)": -8.6, "CCSD(T)": -8.1}, "in_ωB97M-V": {"at_high_pressure": {"log10_per_s": -7.9, "Arrhenius_energy_kJ_per_mol": 325, "log10_of_the_prefactor_per_s": 21.7}, "log10_of_the_share_of_10_Pa_of_this_reactant_that_this_step_alone_would_split_at_equilibrium": -6.9}}}, {"reaction": "tmeda → CH3N(CH3)CHCH2 + HN(CH3)2", "how": "H moves from C to N through a ring of 4 atoms, and the bond between that N and C breaks", "products_less_the_molecule": {"enthalpy_at_298_K_kJ_per_mol": {"ωB97M-V": 51.6, "PBE0-D3(BJ)": 54.0, "r²SCAN-D4": 46.2, "ωB97M(2)": 55.0, "CCSD(T)": 53.1}, "agreement": "They agree on its sign, and span 9 kJ/mol, or 17% of ωB97M-V's.", "the_same_in_plane_waves": {"rev-vdW-DF2": 45.2, "r²SCAN+rVV10": 50.0, "optB88-vdW": 43.3, "RPBE": -0.5}, "PBE0-D3(BJ)_entropy_at_298_K_and_1_bar_J_per_mol_K": 198}, "saddle": {"notes": "It's the lowest of 24 tries with the learned potential, refined in PBE0-D3(BJ). Only the potential's own saddle, which lies close by, was followed downhill to both sides.", "over_the_molecule": {"enthalpy_at_298_K_kJ_per_mol": {"ωB97M-V": 259.0, "PBE0-D3(BJ)": 252.9, "r²SCAN-D4": 249.7, "ωB97M(2)": 259.4, "CCSD(T)": 258.2}, "agreement": "They agree on its sign, and span 10 kJ/mol, or 4% of ωB97M-V's.", "the_same_in_plane_waves": {"rev-vdW-DF2": 236.7, "r²SCAN+rVV10": 249.7, "optB88-vdW": 241.8, "RPBE": 235.8}, "PBE0-D3(BJ)_entropy_at_298_K_and_1_bar_J_per_mol_K": 8}, "in_PBE0-D3(BJ)": {"imaginary_wavenumber_cm⁻¹": 992, "breaking": [{"bond": "C–H", "length_Å": 1.727, "PBE0_order": 0.29}, {"bond": "C–N", "length_Å": 1.535, "PBE0_order": 0.86}], "forming": [{"bond": "N–H", "length_Å": 1.146, "PBE0_order": 0.54}], "atoms_Å": "C 0.000 0.000 0.000; H -0.702 0.681 -0.482; H 0.595 0.557 0.726; H 0.660 -0.429 -0.754; N -0.730 -1.079 0.654; C -1.774 -0.619 1.572; H -2.485 0.006 1.031; H -2.271 -1.505 1.967; H -1.335 -0.042 2.388; C 0.117 -2.212 1.249; H 1.114 -2.121 0.816; H 0.175 -2.047 2.332; C -0.612 -3.408 0.728; H -1.135 -1.931 0.003; H 0.072 -4.205 0.392; N -1.611 -3.901 1.663; C -1.051 -4.736 2.705; H -0.581 -5.649 2.297; H -0.284 -4.186 3.253; H -1.824 -5.040 3.419; C -2.677 -4.597 0.984; H -3.446 -4.905 1.700; H -3.123 -3.939 0.238; H -2.326 -5.504 0.459"}}, "forward_rate_at_300_°C": {"log10_per_s_in_100_Pa_of_N2": {"ωB97M-V": -10.1, "PBE0-D3(BJ)": -9.6, "r²SCAN-D4": -9.3, "ωB97M(2)": -10.2, "CCSD(T)": -10.1}, "in_ωB97M-V": {"at_high_pressure": {"log10_per_s": -10.1, "Arrhenius_energy_kJ_per_mol": 264, "log10_of_the_prefactor_per_s": 13.9}, "log10_of_the_share_of_10_Pa_of_this_reactant_that_this_step_alone_would_split_at_equilibrium": 0.0}}}], "these_channels_together": {"conditions": "10 Pa of the vapour in 100 Pa of N2. In ωB97M-V at 300 °C the fastest is tmeda → 2 CH3N(CH2)CH3, which has only a ceiling. It's for single molecules, with no oligomer counted.", "fastest_of_them_at_300_°C": "the same in every method", "log10_of_the_ceiling_on_the_forward_rate_per_s": {"100 °C": {"ωB97M-V": -20.4, "PBE0-D3(BJ)": -18.4, "r²SCAN-D4": -16.1, "ωB97M(2)": -21.5, "CCSD(T)": -21.4}, "200 °C": {"ωB97M-V": -11.6, "PBE0-D3(BJ)": -10.0, "r²SCAN-D4": -8.2, "ωB97M(2)": -12.5, "CCSD(T)": -12.4}, "300 °C": {"ωB97M-V": -5.9, "PBE0-D3(BJ)": -4.6, "r²SCAN-D4": -3.1, "ωB97M(2)": -6.6, "CCSD(T)": -6.5}, "400 °C": {"ωB97M-V": -1.8, "PBE0-D3(BJ)": -0.7, "r²SCAN-D4": 0.6, "ωB97M(2)": -2.4, "CCSD(T)": -2.4}}, "spread_across_methods_in_powers_of_ten": {"100 °C": 5.4, "200 °C": 4.3, "300 °C": 3.5, "400 °C": 3.0}, "°C_at_which_the_ceiling_on_the_forward_rate_reaches_0.01_per_s": {"ωB97M-V": 395, "PBE0-D3(BJ)": 365, "r²SCAN-D4": 325, "ωB97M(2)": 415, "CCSD(T)": 410}, "°C_at_which_tmeda → 2 CH3N(CH2)CH3_alone_would_split_1%_of_10_Pa_of_its_reactant_at_equilibrium": {"ωB97M-V": 535, "PBE0-D3(BJ)": 500, "r²SCAN-D4": 455, "ωB97M(2)": 555, "CCSD(T)": 555}}, "species": [{"species": "tmeda", "spin_in_ωB97M-V": "singlet", "in_PBE0-D3(BJ)": {"bond_lengths_Å": {"C–H": [1.09, 1.11], "C–N": [1.44], "C–C": [1.52]}, "dipole_moment_D": 0.55, "highest_filled_level_eV": -6.03, "orbital_gap_eV": 5.83, "zero_point_energy_kJ_per_mol": 585.1, "entropy_at_298_K_J_per_mol_K": 399, "atoms_Å": "C 0.000 0.000 0.000; H -0.021 0.986 -0.466; H 1.053 -0.241 0.235; H -0.374 -0.721 -0.727; N -0.846 0.006 1.168; C -0.493 1.071 2.072; H -0.558 2.032 1.558; H -1.186 1.090 2.915; H 0.531 0.969 2.477; C -0.865 -1.262 1.859; H 0.122 -1.498 2.304; H -1.560 -1.169 2.699; C -1.255 -2.452 1.000; H -0.426 -2.716 0.336; H -1.383 -3.313 1.686; N -2.425 -2.250 0.178; C -3.584 -1.845 0.934; H -3.871 -2.582 1.706; H -3.398 -0.884 1.413; H -4.431 -1.722 0.257; C -2.694 -3.422 -0.617; H -3.532 -3.230 -1.290; H -1.821 -3.671 -1.223; H -2.945 -4.308 -0.004"}}, {"species": "CH3N(CH2)CH3", "spin_in_ωB97M-V": "doublet", "in_PBE0-D3(BJ)": {"bond_lengths_Å": {"C–H": [1.08, 1.09, 1.1], "C–N": [1.37, 1.44]}, "atoms_Å": "C 0.000 0.000 0.000; H 0.278 0.872 -0.575; H 0.413 -0.136 0.989; N -0.320 -1.135 -0.704; C -0.964 -0.959 -1.979; H -2.025 -0.686 -1.873; H -0.462 -0.167 -2.537; H -0.900 -1.882 -2.557; C -0.788 -2.267 0.051; H -0.162 -2.404 0.933; H -0.727 -3.170 -0.558; H -1.830 -2.141 0.384"}}, {"species": "CH3N(CH3)CH2CH2", "spin_in_ωB97M-V": "doublet", "in_PBE0-D3(BJ)": {"bond_lengths_Å": {"C–H": [1.08, 1.09, 1.1, 1.11], "C–C": [1.48], "C–N": [1.44, 1.45]}, "atoms_Å": "C 0.000 0.000 0.000; H 0.141 -1.038 -0.272; H -1.003 0.402 0.032; C 1.141 0.778 0.526; H 0.965 1.861 0.373; H 1.207 0.646 1.618; N 2.414 0.363 -0.031; C 3.517 0.955 0.685; H 4.461 0.587 0.279; H 3.470 0.678 1.740; H 3.527 2.058 0.620; C 2.497 0.658 -1.443; H 3.431 0.264 -1.847; H 2.463 1.743 -1.649; H 1.668 0.188 -1.972"}}, {"species": "N(CH3)2", "spin_in_ωB97M-V": "doublet", "in_PBE0-D3(BJ)": {"bond_lengths_Å": {"C–H": [1.09, 1.1], "C–N": [1.43]}, "atoms_Å": "C 0.000 0.000 0.000; H 0.303 0.885 -0.580; H 0.842 -0.690 0.051; H -0.813 -0.475 -0.570; N -0.434 0.366 1.310; C -1.540 1.269 1.267; H -2.394 0.826 0.733; H -1.858 1.538 2.274; H -1.280 2.189 0.720"}}, {"species": "CH3N(CH3)CHCH2", "spin_in_ωB97M-V": "singlet", "in_PBE0-D3(BJ)": {"bond_lengths_Å": {"C–H": [1.08, 1.09, 1.1], "C–C": [1.34], "C–N": [1.37, 1.44]}, "atoms_Å": "C 0.000 0.000 0.000; H -0.305 0.300 0.993; H 0.945 -0.514 -0.099; C -0.746 0.217 -1.088; H -0.373 -0.089 -2.061; N -2.002 0.771 -1.144; C -2.552 1.302 0.071; H -3.590 1.592 -0.099; H -2.532 0.541 0.852; H -1.999 2.181 0.436; C -2.360 1.474 -2.350; H -1.958 2.497 -2.382; H -3.447 1.532 -2.437; H -1.978 0.932 -3.216"}}, {"species": "HN(CH3)2", "spin_in_ωB97M-V": "singlet", "in_PBE0-D3(BJ)": {"bond_lengths_Å": {"C–H": [1.09, 1.1], "C–N": [1.45], "N–H": [1.01]}, "atoms_Å": "C 0.000 0.000 0.000; H -0.868 -0.658 0.091; H -0.229 0.743 -0.765; H 0.844 -0.614 -0.354; N 0.241 0.653 1.266; H 0.952 1.363 1.157; C 0.626 -0.271 2.308; H 1.496 -0.897 2.051; H -0.209 -0.944 2.522; H 0.853 0.274 3.225"}}], "relaxed_again_in_plane_waves": {"method": "From the same search, relaxed in rev-vdW-DF2 with the spin held, and with vibrations by finite differences. Its entropy is harmonic, at 1 bar, with softer modes raised to 50 cm⁻¹.", "species": [{"species": "tmeda", "in_rev-vdW-DF2": {"spin": "singlet", "entropy_at_298_K_J_per_mol_K": 401, "wavenumbers_cm⁻¹_(imaginary_as_negative)": "75 81 105 215 255 259 260 299 310 337 364 369 431 431 608 777 787 915 944 1027 1033 1036 1046 1073 1082 1092 1127 1131 1169 1219 1244 1256 1274 1286 1351 1369 1387 1387 1412 1420 1430 1431 1432 1435 1441 1448 1452 1457 1460 1463 2763 2772 2792 2792 2804 2807 2942 2960 2964 2964 2980 2981 3011 3011 3028 3028"}}]}, "run_times": ["search over shapes, conformers and spins, with the learned potential OrbMol-v2, 6 runs (9 to 24 atoms): 13 to 73 s each on 4 vCPUs (AMD EPYC).", "rev-vdW-DF2 relaxations and vibrations in plane waves, in the DFT code (24 atoms): 2,324 s on 8 vCPUs (AMD EPYC).", "single points in four functionals in plane waves, in the DFT code, 7 runs (9 to 24 atoms): 61 to 176 s each on 8 vCPUs (AMD EPYC).", "PBE0-D3(BJ) relaxations and vibrations, in the DFT code (24 atoms): 111 s on 8 vCPUs (AMD EPYC).", "single points in four functionals, with PBE0's charges and bond orders, in the DFT code, 2 runs (24 atoms): 90 to 111 s each on 8 vCPUs (AMD EPYC).", "survey of the ways to fall apart, with the learned potential OrbMol-v2 (24 atoms): 30 s on 4 vCPUs (AMD EPYC).", "CCSD(T) in a triple-zeta basis, and MP2 in a quadruple-zeta one, in the DFT code, 2 runs (24 atoms): 190 to 329 s each on 32 vCPUs (AMD EPYC).", "PBE0-D3(BJ) relaxations and vibrations, in the DFT code, 5 runs (9 to 15 atoms): 13 to 95 s each on 4 vCPUs (AMD EPYC).", "single points in four functionals, with PBE0's charges and bond orders, in the DFT code, 5 runs (9 to 15 atoms): 17 to 96 s each on 4 vCPUs (AMD EPYC).", "CCSD(T) in a triple-zeta basis, and MP2 in a quadruple-zeta one, in the DFT code, 3 runs (9 to 12 atoms): 8 to 90 s each on 8 vCPUs (AMD EPYC).", "CCSD(T) in a triple-zeta basis, and MP2 in a quadruple-zeta one, in the DFT code, 2 runs (14 to 15 atoms): 32 to 174 s each on 16 vCPUs (AMD EPYC).", "search for a saddle point, with the learned potential OrbMol-v2 (24 atoms): 421 s on 4 vCPUs (AMD EPYC).", "PBE0-D3(BJ) saddle search and vibrations, in the DFT code (24 atoms): 101 s on 8 vCPUs (AMD EPYC).", "single points in four functionals in plane waves, in the DFT code, in which at least one calculation stopped for want of memory (24 atoms): 108 s on 8 vCPUs (AMD EPYC).", "single points in four functionals in plane waves, in the DFT code (24 atoms): 141 s on 16 vCPUs (AMD EPYC)."]}